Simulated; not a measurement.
{"property": "formation energy and charge levels of a defect in a 2D semiconductor or insulator", "host": "monolayer ZrSe₂ (1T)", "formula": "ZrSe2", "defect": "a vacancy on a site of Se beside a vacancy on a site of Se in the same plane of atoms", "symbol": "v_Se–v_Se", "series": ["Atoms on a site of Se, beside a vacancy on a site of Se in the same plane of atoms, in monolayer ZrSe₂, with what is put in changing", "Monolayers with a vacancy on the site of an anion beside a vacancy on the site of an anion in the same plane of atoms, with the host changing"], "method": "Plane-wave PAW DFT in our DFT code, on a free-standing monolayer that repeats only in its plane, with no symmetry and no vibrations. r²SCAN+rVV10 made 73 rough relaxations in a cell of 36 sites at one k-point, from different sites, remade bonds, random moves and net spins, and from the lowest neutral shapes among 120 relaxations in the learned potential PET-MAD and in another. r²SCAN+rVV10 relaxed the lowest few at each charge in the main cell of 108 sites at Γ, and HSE06, which has no dispersion here, relaxed the lowest few of those, and each charge's shape at the next. r²SCAN+rVV10 also tried HSE06's lowest. rev-vdW-DF2 relaxed only r²SCAN+rVV10's lowest, or failing that HSE06's. Each of these three functionals has its own lattice, which is held. Forces were brought under 0.025 eV/Å. The charges from −2 to +2 were tried. The screened hybrid is a single point on HSE06's structure. It is r²SCAN with a share of exact exchange that follows the sheet's calculated screening, from 7% at short range to 100% at long range. Spin–orbit coupling is only in the values that name it, which are single points with any moment along the normal. Each listed charge's lowest state in the main cell was tested by our DFT code's search for lower electronic states. A charged cell is corrected to a lone defect by our own form of the dielectric-slab correction (after Komsa and others, Phys. Rev. X 4, 031044), with r²SCAN+rVV10's static polarisabilities and the far atoms' potentials.", "lab_check_and_known_error": "This kind missed its lab check for levels, sites and ionisation energies, and passed it for the type of doping. The levels were measured by tunnelling in Mo and W dichalcogenides on substrates, while these sheets are free, and are themselves uncertain by 0.1 to 0.35 eV. With spin–orbit shifts added, HSE06's one-electron levels missed 21 measured depths by 0.30 eV on average (14% of the gap, against a mark of 10%), mostly by being shallower, and ordered 87% of clearly different pairs rightly. Its charge transition levels missed 12 by 0.29 eV (15%), the screened hybrid's by 0.27 (14%), and both ordered only 55% rightly. HSE06 had the measured type of doping in 24 of 26 cases, and the site, shape or spin in 10 of 14, some of them measured on thicker crystals, and two hosts' ionisation energies missed by 3% on average. Before doubtful measurements were set aside those were 25 of 29, 10 of 15 and, for three hosts, 6%. No formation energy was checked against a measurement. In r²SCAN+rVV10, and mostly in Mo and W dichalcogenides, a cell about twice as large moved formation energies and levels by 0.02 eV on average (under 1% of the mean energy or gap), though a shallow carrier's can move by 0.2. In that functional VASP repeated 49 formation energies to 0.02 eV on average (0.7% of their mean size), and 99 levels to under 0.01 eV (0.3% of the gap). In 59 cases from across this kind, a search with three times the starts found an HSE06 state that was over 0.1 eV lower (4% of a typical gap) at 10 of 195 charges, by up to 0.85 eV, though at none in a Mo or W dichalcogenide.", "definitions": "A defect counts as named while its guests stay near their sites and no other atom leaves its own by most of a bond. Other defects of the same atoms, such as swaps, weren't searched in full. Charge transition levels are thermodynamic, between the lowest shapes and spins found at each charge, and include the weakly screened energy of charging a sheet in vacuum. Of the band gaps, only the screened hybrid's and G₀W₀'s have that energy too, so a level just beyond another method's edge (a negative depth) can be inside a free sheet's gap. The screened hybrid's depths can be a few tenths of an eV too large, as its gap is mostly wider than G₀W₀'s and lacks spin–orbit coupling. A substrate or a dielectric would narrow the gap, and make donors and acceptors shallower. A carrier spreads over the cell if its mean weight on the outer half of the atoms is over 60% of that on all. A charge that is only such a carrier isn't counted, and a method that doesn't hold a charge has no value for its levels. A defect that is positive at mid-gap acts as a donor, and one that is negative as an acceptor, while a neutral one may still be a deep trap. There two charges are given where a level lies within 0.1 eV, and a neutral defect's spread carrier counts as given up. The screening length is 2π times the in-plane polarisability. One-electron levels are Kohn–Sham eigenvalues above that method's valence band, aligned by the far atoms with no charge correction. They're among the ten bands on either side of the last filled one, less those that spread over the cell. Without spin or spin–orbit coupling each holds two electrons. HSE06's solid reservoirs have r²SCAN+rVV10's cells, which are scaled to its own minimum unless they hold layers, chains or molecules. In a limit that is rich in one of the host's elements, the monolayer sets the other's, and no further compound is considered. A method in which the monolayer is unstable against its elements has no such limits. Heights count from the bent sheet, and nearest atoms are in Å from the defect's middle, with z along the normal. Moments are Hirshfeld's. A small v is a vacancy.", "notes": ["v_Se–v_Se(+2) has a spin that may depend on the cell and its k-point, since carriers spread over the cell.", "v_Se–v_Se(+2) fits the model of its charge poorly, so its correction is less sure.", "v_Se–v_Se(+1) has another spin within 0.05 eV in HSE06, so its spin is undecided.", "v_Se–v_Se(0) has a spin that may depend on the cell and its k-point, since carriers spread over the cell.", "v_Se–v_Se(0) has opposed moments in HSE06, which favours them, so it may be a broken-symmetry stand-in for the true spin state. Its largest moment is 0.1 μB there, and 0.0 in r²SCAN+rVV10, where a search found a state only 2 meV lower, probably with moments.", "At the charge -1, r²SCAN+rVV10 didn't hold a further electron at the defect.", "At the charge -2, r²SCAN+rVV10 didn't hold a further electron at the defect.", "The charge +3 wasn't tried, and may be stable too."], "host_values": {"lattice_constants_Å": {"HSE06": [3.792], "r²SCAN+rVV10": [3.793], "rev-vdW-DF2": [3.777]}, "bonds_in_HSE06_Å": {"Zr–Se": [2.69]}, "band_gap_eV": {"HSE06": 1.21, "screened hybrid": 1.82, "r²SCAN+rVV10": 0.84, "rev-vdW-DF2": 0.46, "r²SCAN+rVV10 with spin–orbit coupling": 0.69, "G₀W₀ from r²SCAN, on HSE06's structure": 1.74}, "valence_band_from_the_vacuum_eV": {"HSE06": -6.18, "screened hybrid": -6.5, "r²SCAN+rVV10": -5.99, "rev-vdW-DF2": -5.76, "r²SCAN+rVV10 with spin–orbit coupling": -5.83}, "static_screening_length_in_r²SCAN+rVV10_Å": 169.1, "carriers_trapped_by_the_perfect_sheet": {"about": "In the same cells and methods, the sheet with no defect was searched for a pair of holes or of electrons that traps itself, from joined atoms and broken bonds, and in HSE06 for a single carrier, from a few distortions. A positive depth means that they are lower trapped than in the band, and a negative one that the state is metastable. No barrier to trapping was calculated, and none of this was checked against a measurement.", "states": [{"carriers": "two holes", "structure_in_HSE06": "Of the host's atoms, these have drawn together: Se–Se from 3.79 to 2.39 Å. Of the host's atoms, these have drawn apart: Se–Zr from 2.69 to 3.69 Å (×2). The sheet bends by 0.3 Å across the cell.", "transition": "(+2/0)", "above_the_valence_band_eV": {"HSE06": -0.48, "screened hybrid": -0.25, "r²SCAN+rVV10": -0.73}}]}, "formation_energy_eV_per_formula_unit": {"HSE06": -4.71, "r²SCAN+rVV10": -4.49, "rev-vdW-DF2": -3.9}}, "formation_energy_when_neutral_eV": {"caution": "Some of these results are doubtful; see the notes after them.", "from solid Se (P3_121)": {"HSE06": 6.0, "r²SCAN+rVV10": 5.84, "rev-vdW-DF2": 4.64}, "Zr-rich": {"HSE06": 1.3, "r²SCAN+rVV10": 1.36, "rev-vdW-DF2": 0.74}, "Se-rich": {"HSE06": 6.0, "r²SCAN+rVV10": 5.84, "rev-vdW-DF2": 4.64}, "notes_on_the_results": {"caution": ["A carrier spreads over the cell, so this value depends on the cell's size. In r²SCAN+rVV10 it moves by +0.52 eV from Γ to the zone's boundary."]}}, "energy_to_part_it_into_its_two_neutral_defects_eV": {"HSE06": -0.22, "r²SCAN+rVV10": -0.25, "rev-vdW-DF2": -0.24}, "charge_with_the_Fermi_level_at_mid_gap": {"HSE06": "+2", "screened hybrid": "+2", "r²SCAN+rVV10": "+2 or +1", "rev-vdW-DF2": "+1"}, "charges_stable_within_the_gap": {"HSE06": [2, 1, 0], "screened hybrid": [2, 1, 0]}, "charge_transition_levels": [{"transition": "(+2/+1)", "caution": "Some of these results are doubtful; see the notes after them.", "from_the_vacuum_eV": {"HSE06": -5.4, "screened hybrid": -5.43, "r²SCAN+rVV10": -5.54, "rev-vdW-DF2": -5.69, "r²SCAN+rVV10 with spin–orbit coupling": -5.54}, "above_the_valence_band_eV": {"HSE06": 0.78, "screened hybrid": 1.07, "r²SCAN+rVV10": 0.45, "rev-vdW-DF2": 0.07, "r²SCAN+rVV10 with spin–orbit coupling": 0.3}, "below_the_conduction_band_eV": {"HSE06": 0.43, "screened hybrid": 0.75, "r²SCAN+rVV10": 0.39, "rev-vdW-DF2": 0.39, "r²SCAN+rVV10 with spin–orbit coupling": 0.39}, "notes_on_the_results": {"caution": ["A carrier spreads over the cell, so this is a shallow, band-like level whose depth is mostly set by the cell's size, above all in the screened hybrid. In r²SCAN+rVV10 it moves by +0.01 eV from Γ to the zone's boundary."]}}, {"transition": "(+1/0)", "caution": "Some of these results are doubtful; see the notes after them.", "from_the_vacuum_eV": {"HSE06": -5.18, "screened hybrid": -5.2, "r²SCAN+rVV10": -5.31, "rev-vdW-DF2": -5.47, "r²SCAN+rVV10 with spin–orbit coupling": -5.3}, "above_the_valence_band_eV": {"HSE06": 1.0, "screened hybrid": 1.3, "r²SCAN+rVV10": 0.68, "rev-vdW-DF2": 0.29, "r²SCAN+rVV10 with spin–orbit coupling": 0.53}, "below_the_conduction_band_eV": {"HSE06": 0.2, "screened hybrid": 0.53, "r²SCAN+rVV10": 0.16, "rev-vdW-DF2": 0.17, "r²SCAN+rVV10 with spin–orbit coupling": 0.16}, "notes_on_the_results": {"caution": ["A carrier spreads over the cell, so this is a shallow, band-like level whose depth is mostly set by the cell's size, above all in the screened hybrid. In r²SCAN+rVV10 it moves by +0.10 eV from Γ to the zone's boundary."]}}], "agreement_of_the_methods": "HSE06, r²SCAN+rVV10 and rev-vdW-DF2 agree on the sign of the formation energy from the elements, and span 1.36 eV, or 23% of the largest. HSE06, screened hybrid, r²SCAN+rVV10 and rev-vdW-DF2 disagree on its charge at mid-gap, though a level lies close to there. From the vacuum, the 4 functionals' (+2/+1) levels span 0.29 eV, or 24% of HSE06's gap. From the vacuum, the 4 functionals' (+1/0) levels span 0.29 eV, or 24% of HSE06's gap.", "states": [{"charge": 2, "method": "HSE06", "net_spin_μB": 2, "structure": "One Se lies 1.70 Å inwards and 0.43 Å sideways from a site of Se, with 3 Zr at 2.53 and 2.73 (×2) Å. A site of Se is empty, and around it Zr–Zr is 4.12, 4.47 and 4.81 Å, against 3.79 Å in the perfect sheet. A site of Se is empty, and around it Zr–Zr is 4.12, 4.47 and 4.81 Å, against 3.79 Å in the perfect sheet. The sheet bends by 0.5 Å across the cell.", "largest_moments_μB": ["Zr 0.11", "Zr 0.11", "Zr 0.11", "Zr 0.10", "Zr 0.09", "Zr 0.09", "Zr 0.08"], "Bader_charges_e": ["Se -1.15"], "electrons_spread_over_the_cell": 2, "one_electron_levels_in_the_gap_eV": {"HSE06": [], "r²SCAN+rVV10 with spin–orbit coupling": []}, "charge_correction_eV": 1.75, "nearest_atoms": ["Se 0.20 0.11 0.01", "Zr -1.84 -1.06 -0.94", "Zr 2.82 -0.61 0.17", "Zr 0.89 2.75 0.17", "Zr -3.54 2.66 -0.44", "Zr 0.53 -4.39 -0.44", "Se 2.63 1.52 1.77", "Se 2.36 -2.70 -1.39", "Se -1.16 3.40 -1.39", "Se -3.26 4.55 1.39", "Se 2.30 -5.10 1.39", "Se -1.33 -5.04 1.25", "Se -5.03 1.37 1.25", "Se -3.14 -1.81 1.05", "Se 4.41 -1.89 1.68", "Se 0.57 4.76 1.68", "Se 2.60 3.63 -1.44", "Se 4.44 0.44 -1.44", "Se -1.33 -3.24 -2.09", "Se -3.48 0.47 -2.09"], "next_states_found": [{"higher_by_eV": {"HSE06": 0.07}, "net_spin_μB": 0, "structure": "One Se lies 1.73 Å inwards and 0.44 Å sideways from a site of Se, with 3 Zr at 2.53 and 2.73 (×2) Å. A site of Se is empty, and around it Zr–Zr is 4.13, 4.43 and 4.82 Å, against 3.79 Å in the perfect sheet. A site of Se is empty, and around it Zr–Zr is 4.12, 4.47 and 4.78 Å, against 3.79 Å in the perfect sheet. The sheet bends by 0.5 Å across the cell."}]}, {"charge": 1, "method": "HSE06", "net_spin_μB": 3, "structure": "One Se lies 1.74 Å inwards and 0.43 Å sideways from a site of Se, with 3 Zr at 2.53 and 2.73 (×2) Å. A site of Se is empty, and around it Zr–Zr is 4.13, 4.47 and 4.81 Å, against 3.79 Å in the perfect sheet. A site of Se is empty, and around it Zr–Zr is 4.13, 4.47 and 4.81 Å, against 3.79 Å in the perfect sheet. The sheet bends by 0.4 Å across the cell.", "largest_moments_μB": ["Zr 0.14", "Zr 0.14", "Zr 0.13", "Zr 0.13", "Zr 0.11", "Zr 0.11", "Zr 0.10"], "Bader_charges_e": ["Se -1.16"], "electrons_spread_over_the_cell": 3, "one_electron_levels_in_the_gap_eV": {"HSE06": [], "r²SCAN+rVV10 with spin–orbit coupling": []}, "charge_correction_eV": 0.5, "nearest_atoms": ["Se 0.19 0.11 0.08", "Zr -1.84 -1.06 -0.88", "Zr 2.83 -0.61 0.18", "Zr 0.89 2.75 0.18", "Zr 0.54 -4.40 -0.40", "Zr -3.54 2.67 -0.40", "Se 2.65 1.53 1.78", "Se 2.36 -2.70 -1.37", "Se -1.16 3.39 -1.37", "Se -3.27 4.56 1.41", "Se 2.32 -5.11 1.41", "Se -1.32 -5.05 1.28", "Se -5.04 1.38 1.28", "Se -3.16 -1.82 1.10", "Se 4.42 -1.88 1.69", "Se 0.58 4.77 1.69", "Se 4.44 0.43 -1.44", "Se 2.59 3.63 -1.44", "Se -1.33 -3.23 -2.05", "Se -3.47 0.46 -2.05"], "next_states_found": [{"higher_by_eV": {"HSE06": 0.01}, "net_spin_μB": 1, "structure": "One Se lies 1.76 Å inwards and 0.44 Å sideways from a site of Se, with 3 Zr at 2.53 and 2.74 (×2) Å. A site of Se is empty, and around it Zr–Zr is 4.12, 4.48 and 4.81 Å, against 3.79 Å in the perfect sheet. A site of Se is empty, and around it Zr–Zr is 4.12, 4.47 and 4.81 Å, against 3.79 Å in the perfect sheet. The sheet bends by 0.4 Å across the cell."}]}, {"charge": 0, "method": "HSE06", "net_spin_μB": 0, "structure": "One Se lies 1.77 Å inwards and 0.43 Å sideways from a site of Se, with 3 Zr at 2.54 and 2.74 (×2) Å. A site of Se is empty, and around it Zr–Zr is 4.12, 4.48 and 4.81 Å, against 3.79 Å in the perfect sheet. A site of Se is empty, and around it Zr–Zr is 4.12, 4.48 and 4.81 Å, against 3.79 Å in the perfect sheet. The sheet bends by 0.4 Å across the cell.", "largest_moments_μB": ["Zr 0.14", "Zr -0.14", "Zr 0.14", "Zr -0.14", "Zr 0.10", "Zr -0.10", "Zr -0.08"], "Bader_charges_e": ["Se -1.16"], "electrons_spread_over_the_cell": 4, "one_electron_levels_in_the_gap_eV": {"HSE06": [], "r²SCAN+rVV10 with spin–orbit coupling": []}, "nearest_atoms": ["Se 0.19 0.11 0.12", "Zr -1.85 -1.07 -0.82", "Zr 2.84 -0.60 0.19", "Zr 0.89 2.76 0.19", "Zr 0.54 -4.40 -0.40", "Zr -3.54 2.67 -0.40", "Se 2.66 1.54 1.78", "Se -1.16 3.39 -1.36", "Se 2.36 -2.70 -1.36", "Se -3.27 4.56 1.42", "Se 2.31 -5.11 1.42", "Se -1.33 -5.06 1.29", "Se -5.05 1.38 1.29", "Se -3.18 -1.84 1.14", "Se 0.59 4.77 1.70", "Se 4.42 -1.88 1.70", "Se 2.59 3.63 -1.44", "Se 4.44 0.43 -1.44", "Se -1.34 -3.22 -2.02", "Se -3.46 0.45 -2.02"]}], "lowest_neutral_shapes_of_the_search": [{"method": "r²SCAN+rVV10, roughly, in the small cell", "above_the_lowest_eV": 0.0, "net_spin_μB": 0, "structure": "A site of Se is empty, and around it Zr–Zr is 4.14, 4.52 and 4.61 Å, against 3.79 Å in the perfect sheet. A site of Se is empty, and around it Zr–Zr is 4.16, 4.51 and 4.65 Å, against 3.79 Å in the perfect sheet. The two sites are 3.79 Å apart, in one plane of atoms. The sheet bends by 0.2 Å across the cell."}, {"method": "r²SCAN+rVV10, roughly, in the small cell", "above_the_lowest_eV": 0.34, "net_spin_μB": 0, "structure": "One Se lies 1.55 Å from the sheet's middle plane, in line with a site of Se on the sheet's far side along the normal, with 3 Zr at 2.66 and 2.76 (×2) Å. A site of Se is empty, and around it Zr–Zr is 3.69, 4.21 and 4.35 Å, against 3.79 Å in the perfect sheet. A site of Se is empty, and around it Zr–Zr is 3.43 and 3.94 (×2) Å, against 3.79 Å in the perfect sheet. A site of Se is empty, and around it Zr–Zr is 3.69, 4.21 and 4.35 Å, against 3.79 Å in the perfect sheet. Of the host's atoms, these have drawn together: Zr–Zr from 3.79 to 3.43 Å. The sheet bends by 0.1 Å across the cell."}], "run_times": ["r²SCAN+rVV10 single point in our DFT code (36 atoms): 15 s on 4 vCPUs (AMD EPYC).", "r²SCAN+rVV10 rough relaxations of the search, up to eight in turn, in our DFT code, 15 runs (34 atoms): 89 to 1,394 s each on 4 vCPUs (AMD EPYC, Intel Xeon).", "relaxations with a learned potential, and not DFT (34 atoms): 7 s on one shared H100.", "relaxations with the learned potential PET-MAD, and not DFT (34 atoms): 69 s on 16 vCPUs (AMD EPYC).", "r²SCAN+rVV10 single point in our DFT code, 5 runs (106 to 108 atoms): 42 to 157 s each on 16 vCPUs (AMD EPYC, Intel Xeon).", "r²SCAN+rVV10 relaxation in our DFT code, 10 runs (106 atoms): 88 to 1,167 s each on 16 vCPUs (AMD EPYC, Intel Xeon).", "HSE06 single point in our DFT code (108 atoms): 16 s on one H200.", "HSE06 relaxation in our DFT code, 8 runs (106 atoms): 13 to 44 s each on one H200.", "HSE06 search for a lower electronic state in our DFT code, 3 runs (106 atoms): 38 to 143 s each on one H200.", "HSE06 search for a lower electronic state in our DFT code (106 atoms): 127 s on one H100.", "r²SCAN+rVV10 search for a lower electronic state in our DFT code, 4 runs (106 atoms): 246 to 3,417 s each on 16 vCPUs (AMD EPYC, Intel Xeon).", "screened hybrid single point in our DFT code (108 atoms): 32 s on one H200.", "screened hybrid single point with a search for a lower electronic state in our DFT code, 2 runs (106 atoms): 123 to 127 s each on one H200.", "rev-vdW-DF2 single point in our DFT code (108 atoms): 57 s on 16 vCPUs (AMD EPYC).", "rev-vdW-DF2 relaxation with a search for a lower electronic state in our DFT code, 3 runs (106 atoms): 51 to 523 s each on 16 vCPUs (AMD EPYC, Intel Xeon).", "r²SCAN+rVV10 spin–orbit single point in our DFT code (108 atoms): 15 s on one H200.", "r²SCAN+rVV10 spin–orbit single point with a search for a lower electronic state in our DFT code, 3 runs (106 atoms): 20 to 39 s each on one H200.", "screened hybrid single point with a search for a lower electronic state in our DFT code (106 atoms): 181 s on one H100."]}